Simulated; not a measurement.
{"formula": "Ca4In2Sn5", "space_group": "P2/m", "property": "electric field gradients and quadrupole couplings", "method": {"name": "r²SCAN", "program": "dft", "known_error": "In our tests on 74 crystals, 83 quadrupole couplings of various elements lay typically 10% from the measured ones, and within 25% four times in five, though small ones can be far off."}, "notes": ["The gradients are for atoms at rest. Vzz is the tensor's principal value of largest size. A coupling is the size of eQVzz/h, for the isotope's tabulated quadrupole moment Q (Stone, IAEA, INDC(NDS)-0833, 2021). A site's number counts its element's sites in the structure's order.", "Spin–orbit coupling is left out, which can move the gradients at and beside In and Sn. In our tests it moved some heavy elements' by next to nothing, and Bi's in Bi₂Se₃ by over half."], "caution": "Some of these results are doubtful; see the notes after them.", "values": {"sites": {"Ca1": {"Vzz_1e21_V_per_m2": -0.72, "asymmetry": 0.93, "isotope": "43Ca", "quadrupole_coupling_size_MHz": 0.708, "highest_NQR_line_MHz": 0.138}, "Ca2": {"Vzz_1e21_V_per_m2": 0.89, "asymmetry": 0.94, "isotope": "43Ca", "quadrupole_coupling_size_MHz": 0.88, "highest_NQR_line_MHz": 0.171}, "In": {"Vzz_1e21_V_per_m2": 6.61, "asymmetry": 0.4, "Vzz_axis": "along b", "isotope": "115In", "quadrupole_coupling_size_MHz": 123, "highest_NQR_line_MHz": 20.3}, "Sn1": {"Vzz_1e21_V_per_m2": -15.5, "asymmetry": 0.89}, "Sn2": {"Vzz_1e21_V_per_m2": -16.0, "asymmetry": 0.12}, "Sn3": {"Vzz_1e21_V_per_m2": -17.3, "asymmetry": 0.13}}}, "structure": {"cell": {"a": 8.264, "b": 3.449, "c": 10.511, "beta": 86.05}, "sites": [["Ca", "2m", 0.2106, 0, 0.4309], ["Ca", "2m", 0.3208, 0, 0.8963], ["In", "2n", 0.4383, 0.5, 0.6332], ["Sn", "1b", 0, 0.5, 0], ["Sn", "2n", 0.078, 0.5, 0.7004], ["Sn", "2n", 0.3153, 0.5, 0.1669]], "relaxed_in": "r²SCAN", "starting_structure": "a calculated one from the Alexandria database"}, "ground_state": {"method": "r²SCAN", "program": "dft", "energy_above_hull_meV_per_atom": 99, "magnetic_order": "none"}, "notes_on_the_results": {"notes": ["At In, a coarser mesh of k-points changes the gradient by 8%.", "By Löwdin's projections, In's p orbital along the axis of Vzz holds 0.71 electrons, and the two across it 0.77 each on average. These counts move charge from anions to cations, so they compare only between sites with like neighbours, and to about 0.03 electron. In our tests an imbalance of under 0.2 electron followed the gradient poorly.", "At Ca1, Ca2, Sn1, Sn2 and Sn3, a coarser mesh of k-points may change the gradient by up to a quarter, or by 0.04 × 10²¹ V/m² where it is small.", "Where the asymmetry is near 1, Vzz's sign and axis say little.", "The remaining notes are on the crystal's structure and ground state.", "The crystal's relaxation moved far from the starting structure.", "Started from a learned potential's guess instead, DFT relaxes the crystal into another form, with space group P2/m and 29.69 Å³ per atom, which is 14 meV per atom lower, and which the energy above the hull doesn't count."]}, "run_times": {"this_property": ["r²SCAN single point with electric field gradients, 2 runs (11 atoms): 7 s (280 k-points) and 16 s (630 k-points) on 16 vCPUs (AMD EPYC).", "r²SCAN single point (11 atoms, 280 k-points): 11 s on 16 vCPUs (AMD EPYC).", "Together these used 9.1 vCPU-minutes."]}}